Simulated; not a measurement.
{"formula": "Fe2(HPO3)F2", "space_group": "Pnma", "property": "infrared spectrum", "method": {"name": "r²SCAN+U (U = 2.5 eV on Fe), from the harmonic vibrations at Γ and the Born charges, with those charges from Berry phases, and with the electronic permittivity in HSE06", "program": "dft", "known_error": "In our tests of r²SCAN on 200 measured infrared and Raman lines of 41 crystals, half of the frequencies were within 1.6% and nine in ten within 7%, soft ones worst, but no intensity was compared with a measurement; none of those tests was on a magnet."}, "notes": ["In our tests HSE06's electronic permittivity was 5% below the measured one in MnO, and 7 to 25% below PBEsol+U's in four oxides.", "By symmetry, the optical modes are 15Ag + 12B1g + 15B2g + 12B3g, seen in Raman spectra alone; 14B1u + 11B2u + 14B3u, seen in infrared spectra alone; and 12Au, seen in neither.", "Only a few kinds of bond are examined in naming a mode's motion, so it may also stretch others.", "The lines are at their harmonic, transverse frequencies. Stability away from Γ wasn't calculated. Intensities are areas, averaged over directions and for a mole of the formula as it's written. A relative one has the largest as 100, and is null where symmetry forbids the line. Brackets give the direction of the field that is absorbed. Only the main shares of the kinetic energy are given.", "Harmonic stretches of bonds to H lie several per cent above the real ones.", "The remaining notes are on the crystal's structure and ground state.", "In our tests on oxides, the gap in r²SCAN with a U missed measured ones by 0.5 eV on average, and was about as often too wide as too narrow.", "r²SCAN+U can choose the wrong magnetic order, or give one to a crystal that really has none."], "values": {"infrared_active_lines": 39, "strongest_line_cm-1": 1057, "its_intensity_km_per_mol": 853, "total_intensity_km_per_mol": 3853, "highest_polar_longitudinal_frequency_cm-1": 2567, "lines": [{"frequency_cm-1": 79, "symmetry": "Au", "relative_intensity": null, "raman_active": false, "kinetic_energy": "Fe 65%, F 17%"}, {"frequency_cm-1": 87, "symmetry": "B2u (∥ b)", "relative_intensity": 0, "raman_active": false, "kinetic_energy": "Fe 73%, F 22%"}, {"frequency_cm-1": 104, "symmetry": "B1u (∥ c)", "relative_intensity": 0, "raman_active": false, "kinetic_energy": "O 40%, F 31%, P 17%"}, {"frequency_cm-1": 115, "symmetry": "B3g", "relative_intensity": null, "raman_active": true, "kinetic_energy": "Fe 68%, F 17%"}, {"frequency_cm-1": 118, "symmetry": "Au", "relative_intensity": null, "raman_active": false, "kinetic_energy": "Fe 56%, O 25%, F 19%"}, {"frequency_cm-1": 122, "symmetry": "B3u (∥ a)", "relative_intensity": 0, "raman_active": false, "kinetic_energy": "Fe 66%, O 21%"}, {"frequency_cm-1": 124, "symmetry": "Ag", "relative_intensity": null, "raman_active": true, "kinetic_energy": "O 43%, P 34%, Fe 21%", "motion": "shifts HPO₃ groups"}, {"frequency_cm-1": 129, "symmetry": "B2u (∥ b)", "relative_intensity": 0, "raman_active": false, "kinetic_energy": "Fe 67%, O 22%"}, {"frequency_cm-1": 129, "symmetry": "B1g", "relative_intensity": null, "raman_active": true, "kinetic_energy": "Fe 61%, F 28%"}, {"frequency_cm-1": 134, "symmetry": "B2g", "relative_intensity": null, "raman_active": true, "kinetic_energy": "O 40%, Fe 30%, P 27%", "motion": "shifts HPO₃ groups"}, {"frequency_cm-1": 134, "symmetry": "Ag", "relative_intensity": null, "raman_active": true, "kinetic_energy": "Fe 69%"}, {"frequency_cm-1": 136, "symmetry": "B3u (∥ a)", "relative_intensity": 0, "raman_active": false, "kinetic_energy": "O 28%, Fe 28%, F 26%"}, {"frequency_cm-1": 137, "symmetry": "B2g", "relative_intensity": null, "raman_active": true, "kinetic_energy": "O 33%, F 28%, Fe 20%"}, {"frequency_cm-1": 149, "symmetry": "B1g", "relative_intensity": null, "raman_active": true, "kinetic_energy": "Fe 79%"}, {"frequency_cm-1": 150, "symmetry": "Au", "relative_intensity": null, "raman_active": false, "kinetic_energy": "F 59%, Fe 33%"}, {"frequency_cm-1": 154, "symmetry": "Ag", "relative_intensity": null, "raman_active": true, "kinetic_energy": "F 35%, O 34%, Fe 19%"}, {"frequency_cm-1": 154, "symmetry": "B1u (∥ c)", "relative_intensity": 0, "raman_active": false, "kinetic_energy": "Fe 55%, F 27%"}, {"frequency_cm-1": 157, "symmetry": "B3g", "relative_intensity": null, "raman_active": true, "kinetic_energy": "F 67%, Fe 17%"}, {"frequency_cm-1": 163, "symmetry": "B2g", "relative_intensity": null, "raman_active": true, "kinetic_energy": "O 53%, F 29%"}, {"frequency_cm-1": 167, "symmetry": "B3u (∥ a)", "relative_intensity": 5, "raman_active": false, "kinetic_energy": "F 42%, O 26%, Fe 17%"}, {"frequency_cm-1": 172, "symmetry": "B2g", "relative_intensity": null, "raman_active": true, "kinetic_energy": "Fe 52%, F 41%"}, {"frequency_cm-1": 174, "symmetry": "B1g", "relative_intensity": null, "raman_active": true, "kinetic_energy": "F 69%, Fe 28%"}, {"frequency_cm-1": 178, "symmetry": "Ag", "relative_intensity": null, "raman_active": true, "kinetic_energy": "O 39%, Fe 30%, F 29%"}, {"frequency_cm-1": 178, "symmetry": "B3u (∥ a)", "relative_intensity": 7, "raman_active": false, "kinetic_energy": "O 54%, Fe 20%"}, {"frequency_cm-1": 181, "symmetry": "Ag", "relative_intensity": null, "raman_active": true, "kinetic_energy": "Fe 47%, F 41%"}, {"frequency_cm-1": 187, "symmetry": "B2u (∥ b)", "relative_intensity": 13, "raman_active": false, "kinetic_energy": "F 76%, Fe 15%"}, {"frequency_cm-1": 188, "symmetry": "B3g", "relative_intensity": null, "raman_active": true, "kinetic_energy": "Fe 71%"}, {"frequency_cm-1": 194, "symmetry": "Au", "relative_intensity": null, "raman_active": false, "kinetic_energy": "O 31%, F 24%, Fe 23%"}, {"frequency_cm-1": 199, "symmetry": "B1g", "relative_intensity": null, "raman_active": true, "kinetic_energy": "Fe 81%"}, {"frequency_cm-1": 203, "symmetry": "B1u (∥ c)", "relative_intensity": 6, "raman_active": false, "kinetic_energy": "O 58%, F 20%, Fe 17%"}, {"frequency_cm-1": 210, "symmetry": "B1u (∥ c)", "relative_intensity": 3, "raman_active": false, "kinetic_energy": "O 29%, F 29%, Fe 27%"}, {"frequency_cm-1": 216, "symmetry": "B3g", "relative_intensity": null, "raman_active": true, "kinetic_energy": "O 58%, F 27%"}, {"frequency_cm-1": 223, "symmetry": "Ag", "relative_intensity": null, "raman_active": true, "kinetic_energy": "Fe 69%, O 20%"}, {"frequency_cm-1": 231, "symmetry": "B2u (∥ b)", "relative_intensity": 14, "raman_active": false, "kinetic_energy": "O 67%, Fe 24%", "motion": "turns HPO₃ groups"}, {"frequency_cm-1": 241, "symmetry": "Au", "relative_intensity": null, "raman_active": false, "kinetic_energy": "O 55%, Fe 27%, F 16%"}, {"frequency_cm-1": 244, "symmetry": "B1u (∥ c)", "relative_intensity": 2, "raman_active": false, "kinetic_energy": "Fe 60%"}, {"frequency_cm-1": 248, "symmetry": "B1g", "relative_intensity": null, "raman_active": true, "kinetic_energy": "O 66%, F 22%", "motion": "turns HPO₃ groups"}, {"frequency_cm-1": 252, "symmetry": "Ag", "relative_intensity": null, "raman_active": true, "kinetic_energy": "F 55%, O 24%, Fe 15%"}, {"frequency_cm-1": 254, "symmetry": "B2g", "relative_intensity": null, "raman_active": true, "kinetic_energy": "Fe 72%, O 18%"}, {"frequency_cm-1": 256, "symmetry": "B1g", "relative_intensity": null, "raman_active": true, "kinetic_energy": "F 59%, O 22%", "motion": "stretches Fe–F"}, {"frequency_cm-1": 259, "symmetry": "Au", "relative_intensity": null, "raman_active": false, "kinetic_energy": "O 44%, F 38%, Fe 18%"}, {"frequency_cm-1": 259, "symmetry": "B3g", "relative_intensity": null, "raman_active": true, "kinetic_energy": "Fe 38%, F 36%, O 25%"}, {"frequency_cm-1": 266, "symmetry": "B3u (∥ a)", "relative_intensity": 0, "raman_active": false, "kinetic_energy": "Fe 56%, F 28%"}, {"frequency_cm-1": 267, "symmetry": "B2g", "relative_intensity": null, "raman_active": true, "kinetic_energy": "F 50%, Fe 26%, O 18%", "motion": "stretches Fe–F"}, {"frequency_cm-1": 272, "symmetry": "B2u (∥ b)", "relative_intensity": 21, "raman_active": false, "kinetic_energy": "O 41%, Fe 29%, P 22%", "motion": "stretches Fe–O"}, {"frequency_cm-1": 276, "symmetry": "B1g", "relative_intensity": null, "raman_active": true, "kinetic_energy": "O 54%, P 32%", "motion": "shifts HPO₃ groups"}, {"frequency_cm-1": 284, "symmetry": "B1u (∥ c)", "relative_intensity": 6, "raman_active": false, "kinetic_energy": "F 42%, Fe 35%", "motion": "stretches Fe–F and Fe–O"}, {"frequency_cm-1": 296, "symmetry": "B3g", "relative_intensity": null, "raman_active": true, "kinetic_energy": "Fe 52%, O 21%", "motion": "stretches Fe–O"}, {"frequency_cm-1": 299, "symmetry": "B2g", "relative_intensity": null, "raman_active": true, "kinetic_energy": "Fe 55%, O 25%", "motion": "stretches Fe–O"}, {"frequency_cm-1": 302, "symmetry": "Au", "relative_intensity": null, "raman_active": false, "kinetic_energy": "Fe 34%, F 32%, O 20%"}, {"frequency_cm-1": 303, "symmetry": "Ag", "relative_intensity": null, "raman_active": true, "kinetic_energy": "F 38%, O 25%, P 18%", "motion": "stretches Fe–F and Fe–O"}, {"frequency_cm-1": 307, "symmetry": "B2u (∥ b)", "relative_intensity": 2, "raman_active": false, "kinetic_energy": "F 67%, Fe 16%", "motion": "stretches Fe–F"}, {"frequency_cm-1": 307, "symmetry": "Au", "relative_intensity": null, "raman_active": false, "kinetic_energy": "F 57%, Fe 34%", "motion": "stretches Fe–F"}, {"frequency_cm-1": 307, "symmetry": "B1u (∥ c)", "relative_intensity": 32, "raman_active": false, "kinetic_energy": "F 67%, Fe 26%", "motion": "stretches Fe–F"}, {"frequency_cm-1": 310, "symmetry": "B3u (∥ a)", "relative_intensity": 1, "raman_active": false, "kinetic_energy": "O 37%, Fe 31%, P 19%", "motion": "stretches Fe–O"}, {"frequency_cm-1": 312, "symmetry": "B3g", "relative_intensity": null, "raman_active": true, "kinetic_energy": "O 43%, Fe 27%, F 21%", "motion": "stretches Fe–O and Fe–F"}, {"frequency_cm-1": 316, "symmetry": "B2g", "relative_intensity": null, "raman_active": true, "kinetic_energy": "F 46%, Fe 30%, O 17%", "motion": "stretches Fe–F"}, {"frequency_cm-1": 334, "symmetry": "B3g", "relative_intensity": null, "raman_active": true, "kinetic_energy": "O 57%, F 25%", "motion": "turns HPO₃ groups"}, {"frequency_cm-1": 338, "symmetry": "B1g", "relative_intensity": null, "raman_active": true, "kinetic_energy": "O 65%, F 18%", "motion": "turns HPO₃ groups"}, {"frequency_cm-1": 348, "symmetry": "B3u (∥ a)", "relative_intensity": 25, "raman_active": false, "kinetic_energy": "F 80%", "motion": "stretches Fe–F"}, {"frequency_cm-1": 359, "symmetry": "B2u (∥ b)", "relative_intensity": 4, "raman_active": false, "kinetic_energy": "F 57%, O 22%, Fe 19%", "motion": "stretches Fe–F"}, {"frequency_cm-1": 362, "symmetry": "B3u (∥ a)", "relative_intensity": 20, "raman_active": false, "kinetic_energy": "F 74%, Fe 17%", "motion": "stretches Fe–F"}, {"frequency_cm-1": 375, "symmetry": "B2u (∥ b)", "relative_intensity": 5, "raman_active": false, "kinetic_energy": "O 54%, F 32%", "motion": "turns HPO₃ groups"}, {"frequency_cm-1": 381, "symmetry": "B1u (∥ c)", "relative_intensity": 0, "raman_active": false, "kinetic_energy": "F 48%, O 20%, P 15%", "motion": "stretches Fe–F"}, {"frequency_cm-1": 406, "symmetry": "B3g", "relative_intensity": null, "raman_active": true, "kinetic_energy": "F 75%, O 19%", "motion": "stretches Fe–F"}, {"frequency_cm-1": 411, "symmetry": "Au", "relative_intensity": null, "raman_active": false, "kinetic_energy": "O 58%, F 33%", "motion": "stretches Fe–O"}, {"frequency_cm-1": 415, "symmetry": "Ag", "relative_intensity": null, "raman_active": true, "kinetic_energy": "F 87%", "motion": "stretches Fe–F"}, {"frequency_cm-1": 415, "symmetry": "B1g", "relative_intensity": null, "raman_active": true, "kinetic_energy": "F 89%", "motion": "stretches Fe–F"}, {"frequency_cm-1": 427, "symmetry": "B2g", "relative_intensity": null, "raman_active": true, "kinetic_energy": "F 93%", "motion": "stretches Fe–F"}, {"frequency_cm-1": 461, "symmetry": "B2g", "relative_intensity": null, "raman_active": true, "kinetic_energy": "O 78%, P 16%", "motion": "bends HPO₃ groups"}, {"frequency_cm-1": 467, "symmetry": "B3u (∥ a)", "relative_intensity": 2, "raman_active": false, "kinetic_energy": "O 81%", "motion": "bends HPO₃ groups"}, {"frequency_cm-1": 470, "symmetry": "Ag", "relative_intensity": null, "raman_active": true, "kinetic_energy": "O 78%, P 15%", "motion": "bends HPO₃ groups"}, {"frequency_cm-1": 473, "symmetry": "B1u (∥ c)", "relative_intensity": 3, "raman_active": false, "kinetic_energy": "O 72%, P 16%", "motion": "bends HPO₃ groups"}, {"frequency_cm-1": 517, "symmetry": "B3g", "relative_intensity": null, "raman_active": true, "kinetic_energy": "O 73%, F 17%", "motion": "bends HPO₃ groups"}, {"frequency_cm-1": 523, "symmetry": "Au", "relative_intensity": null, "raman_active": false, "kinetic_energy": "O 82%", "motion": "bends HPO₃ groups"}, {"frequency_cm-1": 524, "symmetry": "B2u (∥ b)", "relative_intensity": 8, "raman_active": false, "kinetic_energy": "O 86%", "motion": "bends HPO₃ groups"}, {"frequency_cm-1": 538, "symmetry": "B1g", "relative_intensity": null, "raman_active": true, "kinetic_energy": "O 90%", "motion": "bends HPO₃ groups"}, {"frequency_cm-1": 580, "symmetry": "Ag", "relative_intensity": null, "raman_active": true, "kinetic_energy": "O 64%, P 35%", "motion": "bends HPO₃ groups"}, {"frequency_cm-1": 590, "symmetry": "B3u (∥ a)", "relative_intensity": 10, "raman_active": false, "kinetic_energy": "O 65%, P 31%", "motion": "bends HPO₃ groups"}, {"frequency_cm-1": 591, "symmetry": "B2g", "relative_intensity": null, "raman_active": true, "kinetic_energy": "O 63%, P 35%", "motion": "bends HPO₃ groups"}, {"frequency_cm-1": 596, "symmetry": "B1u (∥ c)", "relative_intensity": 19, "raman_active": false, "kinetic_energy": "O 68%, P 29%", "motion": "bends HPO₃ groups"}, {"frequency_cm-1": 965, "symmetry": "B1u (∥ c)", "relative_intensity": 24, "raman_active": false, "kinetic_energy": "O 84%, P 15%", "motion": "stretches P–O"}, {"frequency_cm-1": 966, "symmetry": "B3u (∥ a)", "relative_intensity": 2, "raman_active": false, "kinetic_energy": "O 83%, P 16%", "motion": "stretches P–O"}, {"frequency_cm-1": 968, "symmetry": "B2g", "relative_intensity": null, "raman_active": true, "kinetic_energy": "O 84%, P 16%", "motion": "stretches P–O"}, {"frequency_cm-1": 969, "symmetry": "Ag", "relative_intensity": null, "raman_active": true, "kinetic_energy": "O 80%, P 18%", "motion": "stretches P–O"}, {"frequency_cm-1": 1005, "symmetry": "B2g", "relative_intensity": null, "raman_active": true, "kinetic_energy": "H 91%", "motion": "bends HPO₃ groups"}, {"frequency_cm-1": 1005, "symmetry": "B1u (∥ c)", "relative_intensity": 2, "raman_active": false, "kinetic_energy": "H 91%", "motion": "bends HPO₃ groups"}, {"frequency_cm-1": 1009, "symmetry": "B3u (∥ a)", "relative_intensity": 7, "raman_active": false, "kinetic_energy": "H 90%", "motion": "bends HPO₃ groups"}, {"frequency_cm-1": 1010, "symmetry": "Ag", "relative_intensity": null, "raman_active": true, "kinetic_energy": "H 90%", "motion": "bends HPO₃ groups"}, {"frequency_cm-1": 1020, "symmetry": "B2u (∥ b)", "relative_intensity": 22, "raman_active": false, "kinetic_energy": "H 86%", "motion": "bends HPO₃ groups"}, {"frequency_cm-1": 1025, "symmetry": "B1g", "relative_intensity": null, "raman_active": true, "kinetic_energy": "H 89%", "motion": "bends HPO₃ groups"}, {"frequency_cm-1": 1026, "symmetry": "Au", "relative_intensity": null, "raman_active": false, "kinetic_energy": "H 89%", "motion": "bends HPO₃ groups"}, {"frequency_cm-1": 1029, "symmetry": "B3g", "relative_intensity": null, "raman_active": true, "kinetic_energy": "H 90%", "motion": "bends HPO₃ groups"}, {"frequency_cm-1": 1029, "symmetry": "B3u (∥ a)", "relative_intensity": 72, "raman_active": false, "kinetic_energy": "O 64%, P 35%", "motion": "stretches P–O antisymmetrically"}, {"frequency_cm-1": 1039, "symmetry": "Ag", "relative_intensity": null, "raman_active": true, "kinetic_energy": "O 67%, P 33%", "motion": "stretches P–O antisymmetrically"}, {"frequency_cm-1": 1046, "symmetry": "B1u (∥ c)", "relative_intensity": 7, "raman_active": false, "kinetic_energy": "O 60%, P 40%", "motion": "stretches P–O antisymmetrically"}, {"frequency_cm-1": 1054, "symmetry": "Au", "relative_intensity": null, "raman_active": false, "kinetic_energy": "O 58%, P 41%", "motion": "stretches P–O antisymmetrically"}, {"frequency_cm-1": 1057, "symmetry": "B2u (∥ b)", "relative_intensity": 100, "raman_active": false, "kinetic_energy": "O 58%, P 37%", "motion": "stretches P–O antisymmetrically"}, {"frequency_cm-1": 1078, "symmetry": "B2g", "relative_intensity": null, "raman_active": true, "kinetic_energy": "O 61%, P 38%", "motion": "stretches P–O antisymmetrically"}, {"frequency_cm-1": 1100, "symmetry": "B3g", "relative_intensity": null, "raman_active": true, "kinetic_energy": "O 57%, P 42%", "motion": "stretches P–O antisymmetrically"}, {"frequency_cm-1": 1145, "symmetry": "B1g", "relative_intensity": null, "raman_active": true, "kinetic_energy": "O 57%, P 42%", "motion": "stretches P–O antisymmetrically"}, {"frequency_cm-1": 2565, "symmetry": "B1u (∥ c)", "relative_intensity": 5, "raman_active": false, "kinetic_energy": "H 97%", "motion": "stretches P–H"}, {"frequency_cm-1": 2566, "symmetry": "B2g", "relative_intensity": null, "raman_active": true, "kinetic_energy": "H 97%", "motion": "stretches P–H"}, {"frequency_cm-1": 2566, "symmetry": "B3u (∥ a)", "relative_intensity": 0, "raman_active": false, "kinetic_energy": "H 97%", "motion": "stretches P–H"}, {"frequency_cm-1": 2566, "symmetry": "Ag", "relative_intensity": null, "raman_active": true, "kinetic_energy": "H 97%", "motion": "stretches P–H"}]}, "structure": {"cell": {"a": 7.347, "b": 10.058, "c": 5.496}, "sites": [["Fe", "8d", 0.0979, 0.0617, 0.2476], ["H", "4c", 0.2579, 0.25, 0.8149], ["P", "4c", 0.3366, 0.25, 0.5847], ["O", "4c", 0.1821, 0.25, 0.3935], ["O", "8d", 0.0469, 0.6243, 0.0641], ["F", "8d", 0.1524, 0.5465, 0.5817]], "relaxed_in": "r²SCAN+U (U = 2.5 eV on Fe)", "starting_structure": "a calculated one from the Materials Project"}, "ground_state": {"method": "r²SCAN+U", "program": "dft", "energy_above_hull_meV_per_atom": 0, "magnetic_order": "antiferromagnetic"}, "notes_on_the_results": {"notes": ["The Born charges, as means over directions and each element's atoms, are 2.39 for Fe, −0.18 for H, 2.96 for P, −1.69 for O and −1.25 for F. A line's dipole needn't follow from the mean Born charges, since their principal values run from 1.91 to 3.58 for P, from −2.57 to −0.92 for O and from −1.58 to −0.79 for F."]}, "run_times": {"this_property": ["r²SCAN+U finite-difference Γ-point phonons with their ground state (36 atoms, 24 k-points, spin-polarised): 24 min on 16 vCPUs (AMD EPYC).", "r²SCAN+U single point with Berry-phase polarisation, 31 runs (36 atoms, 45 k-points, spin-polarised): 12 s to 1.8 min each on 16 vCPUs, summing to 30 min.", "HSE06 single point (36 atoms, 8 k-points, spin-polarised): 11 min on 16 vCPUs (Intel Xeon).", "HSE06 DFPT permittivity and Born charges with their ground state (36 atoms, 8 k-points, further k-points of its own for the field's response, spin-polarised): 20 min on 32 vCPUs (Intel Xeon).", "Together these used 28 vCPU-hours."]}}